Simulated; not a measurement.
{"formula": "Ta3W2Ru", "space_group": "P4/mmm", "property": "optical response and colour of a metal", "method": {"name": "r²SCAN", "program": "dft", "known_error": "In our tests on 21 metals, its reflectance near 633 nm missed the measured one by 4 percentage points in the median, but by 19 to 28 in copper, TiN and AuAl₂, and in an earlier test by 38 in VN."}, "notes": ["The spectrum is that of independent particles, without local fields or spin–orbit coupling. The free electrons' damping isn't calculated, but taken as 0.1 eV. The transitions between bands are smeared by 0.1 eV, and their lifetimes, which would smooth peaks and dips, are left out.", "A reflectance is a flat surface's at normal incidence, and the colour is that of its mirror reflection in daylight. They and ε are means over polarisations. The film is free-standing and has that mean ε, and the sunlight is AM1.5G. The sphere is far smaller than the wavelength, and a value for a range is a mean over photon energy.", "The lowest plasmon is taken as the first energy at which ε₁ rises through zero with an ε₂ under 2, or under 5 if that zero is sharp. The strongest peak of energy loss can lie far higher. Over 8 eV ε₁ often grazes zero, so the plasmon can be many eV wide, and another zero could have counted. Its energy hasn't been tested against measurement."], "values": {"unscreened_plasma_energy_of_free_electrons_eV": 5.2, "least_unscreened_plasma_energy_over_polarisations_eV": 4.74, "polarisation_of_plasmon_and_onset": "across c", "lowest_plasmon_eV": 23.83, "interband_onset_eV": null, "reflectance_percent": {"450 nm": 55, "550 nm": 58, "633 nm": 60, "650 nm": 59}, "permittivity_at_633_nm": {"ε1": 1.2, "ε2": 30}, "interband_ε2": {"0.5 eV": 60, "0.75 eV": 47, "1 eV": 50, "1.25 eV": 35, "1.5 eV": 30, "2 eV": 29, "3 eV": 18, "5 eV": 17}, "colour_CIELAB": {"L*": 81, "a*": 0, "b*": 3, "C*": 3}, "sunlight_absorbed_by_an_opaque_piece_percent": 38, "daylight_through_a_10_nm_film_percent": 16, "width_of_hyperbolic_range_eV": 0.0, "absorption_of_a_small_sphere_in_water_um2_per_um3": {"400 to 700 nm": 11, "700 to 1350 nm": 4.1}, "mean_interband_ε2_from_800_to_2500_nm": 43}, "structure": {"cell": {"a": 3.2, "c": 9.646}, "sites": [["Ta", "1a", 0, 0, 0], ["Ta", "2g", 0, 0, 0.3343], ["W", "2h", 0.5, 0.5, 0.1693], ["Ru", "1d", 0.5, 0.5, 0.5]], "relaxed_in": "r²SCAN", "starting_structure": "a calculated one from the Open Quantum Materials Database"}, "ground_state": {"method": "r²SCAN", "program": "dft", "energy_above_hull_meV_per_atom": 11, "magnetic_order": "none"}, "notes_on_the_results": {"notes": ["The free electrons' plasma energy is 5.20 eV (5.4 across c and 4.7 along c). The plasmon is given for light polarised across c, where the crystal conducts best. That polarisation's ε₁ first rises through zero at 1.52 eV, but with an ε₂ of 26 that is too damped to count as a plasmon. The lowest zero that is sharp, or has little loss, is the plasmon at 23.83 eV.", "For light polarised across c, the ε₂ of the transitions between bands is already over 1 at 0.3 eV, the lowest energy that is looked at, so no onset is given. A clear window, in which it stays under 1 just above the plasmon, is looked for only where the plasmon lies under 5 eV.", "At 633 nm, by axis, ε is 2.2 + 30i across c and −0.73 + 30i along c.", "The absorption of a small sphere of it in water has no strong, clear peak between 0.5 and 5 eV, but rises to 30 μm² per μm³ by 5 eV. The sphere's plasmon needs ε₁ near −3.5 and a small ε₂.", "From 0.78 eV to 1.51 eV, ε₁ is negative for one polarisation and positive for another, and that is the widest of several such stretches. But to count as hyperbolic it has to be larger in size than ε₂ in both, and no such range is 0.05 eV wide. Within that stretch it comes nearest at 0.88 eV, where ε is −15 + 59i across c and 8.1 + 48i along c."]}, "run_times": {"this_property": ["r²SCAN single point with independent-particle optics (6 atoms, 588 k-points, 147-point k-mesh for the optics, 104 bands, k·p interpolation between the k-points): 62 s on 4 vCPUs (AMD EPYC)."]}}